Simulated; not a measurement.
{"formula": "V3Al", "space_group": "Pm-3n", "property": "plasma frequency and Fermi velocity", "method": {"name": "r²SCAN", "program": "The DFT code and BoltzTraP2 26.3.1", "known_error": "In our tests on 28 metals, its plasma frequencies missed the measured ones by 13% in the median and were mostly too high, most of all in the magnets Fe and FeSn, at 1.7 and 2.6 times the measured."}, "notes": ["BoltzTraP2 interpolated the bands from 213 irreducible k-points. The sums over the Fermi surface are at 300 K, without spin–orbit coupling. The plasma frequency is Drude's, unscreened. All electrons are taken to have one mean free path λ, which isn't calculated. Correlations that make electrons heavier are left out.", "These are the figures of the magnetic order that is given, and can change much with that order.", "The remaining notes are on the crystal's structure and ground state.", "A real form can lie above another if it is made at high pressure or temperature. DFT can also misrank two forms, as r²SCAN puts rutile above anatase, and hcp Co above bcc.", "r²SCAN can give a metal moments that are too large, or that the real one lacks, and can choose the wrong order."], "caution": "The crystal's structure or ground state is in some doubt; see the notes after the results.", "values": {"plasma_frequency_eV": 2.62, "rms_fermi_velocity_1e5_m_per_s": 2.02, "resistivity_times_mean_free_path_1e-16_ohm_m2": 16.4}, "structure": {"cell": {"a": 4.843}, "sites": [["V", "6c", 0.25, 0, 0.5], ["Al", "2a", 0, 0, 0]], "relaxed_in": "r²SCAN", "starting_structure": "a calculated one from the Materials Project"}, "ground_state": {"method": "r²SCAN", "program": "dft", "energy_above_hull_meV_per_atom": 96, "magnetic_order": "antiferromagnetic"}, "notes_on_the_results": {"notes": ["The remaining notes are on the crystal's structure and ground state.", "The crystal lies 96 meV per atom above another structure of this formula, one from our own calculations in space group Fm-3m.", "In its magnetic order, a distortion strains the crystal by up to 0.9% and shifts atoms by up to 0.06 Å, which is averaged out in the structure that is given."]}, "run_times": {"this_property": ["r²SCAN single point with band energies, 3 runs (8 atoms, 864 k-points, spin-polarised): from 22 s (bands at 88 k-points) to 35 s (bands at 320 k-points) on 16 vCPUs (AMD EPYC), summing to 87 s.", "BoltzTraP2, band interpolation and Boltzmann transport, 2 runs (8 atoms, 18 bands): 9 s (88 irreducible k-points) and 9 s (213 irreducible k-points) on 4 vCPUs (AMD EPYC).", "Together these used 24 vCPU-minutes."]}}